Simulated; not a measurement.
{"formula": "Na3LiWO5", "space_group": "P-1", "property": "large polarons", "method": {"name": "r²SCAN, by Fröhlich's model and Feynman's solution of it, from the band masses, the Born charges and the vibrations at Γ", "program": "dft", "known_error": "In our tests on six simple semiconductors and halides, the electrons' coupling lay within 20% of the value that follows from measurements in five (listed by Devreese, arXiv:cond-mat/0004497) and was half of it in CuCl (whose measured phonon we took from memory), and holes, edges of d or f bands and compounds of Pb, Bi or Po weren't tested."}, "notes": ["Spin–orbit coupling is left out. Where an edge is made of the levels of W, other than s levels, it can change that carrier's mass severalfold, and the other values change with the mass.", "Masses are in electron masses, at the polar phonons' energy from each band edge, and α is the Fröhlich coupling. The model leaves out short-range forces, which can trap a carrier whatever its α.", "Here k is in the reciprocal vectors of the cell that is given.", "The remaining notes are on the crystal's structure and ground state.", "In a wide-gap oxide of Ti, V, Nb, Ta, Mo or W, the gap in r²SCAN is typically 0 to 15% below the measured edge of absorption, by our tests."], "caution": "Some of these results are doubtful; see the notes after them.", "values": {"electron_frohlich_coupling": 8.11, "electron_polaron_binding_meV": null, "electron_polaron_mass_m_e": null, "hole_frohlich_coupling": null, "hole_polaron_binding_meV": null, "hole_polaron_mass_m_e": null, "mean_longitudinal_polar_phonon_meV": 69}, "structure": {"cell": {"a": 5.612, "b": 5.996, "c": 7.48, "alpha": 76.5, "beta": 71.82, "gamma": 73.55}, "sites": [["Na", "2i", 0.019, 0.2466, 0.4896], ["Na", "2i", 0.174, 0.0541, 0.1143], ["Na", "2i", 0.2009, 0.5477, 0.0995], ["Li", "2i", 0.3901, 0.8574, 0.6556], ["W", "2i", 0.4007, 0.3392, 0.7077], ["O", "2i", 0.1472, 0.1676, 0.772], ["O", "2i", 0.1518, 0.6201, 0.7749], ["O", "2i", 0.3455, 0.9202, 0.3931], ["O", "2i", 0.3492, 0.4496, 0.4236], ["O", "2i", 0.4879, 0.2686, 0.9325]], "relaxed_in": "r²SCAN", "starting_structure": "a calculated one from the Materials Project"}, "ground_state": {"method": "r²SCAN", "program": "dft", "energy_above_hull_meV_per_atom": 0, "magnetic_order": "none"}, "notes_on_the_results": {"notes": ["ε∞ is 3.21 and ε₀ is 10.6, and 1/ε∞ − 1/ε₀, as a mean over directions, is 0.216. The longitudinal polar modes that screen most lie between 40 and 101 meV.", "Electrons, at the zone-boundary point k = (0.5, 0, 0): the conductivity mass is 5.6, and α uses ⟨√m⟩² = 6.9. Summed over the polar modes, α is 8.11, and with a mean phonon of 69 meV the length √(ħ/2mω) is 2.8 Å. The polaron is bound by 681 meV, and its mass is 710. With the band's anisotropy, the coupling is taken to add to the polaron's mass as α = 10.25 would in a round band. By direction and band, the masses run from about 3.0 to 26 or more, so one mass stands for them only roughly. The polaron's binding and mass count as no value, since so strongly coupled a carrier may well trap itself and hop, which a large polaron's model doesn't describe.", "Holes, at the zone-boundary point k = (0.5, 0, 0): the conductivity mass is 3.9, and α uses ⟨√m⟩² = 5.5. Summed over the polar modes, α is 7.37, and with a mean phonon of 68 meV the length √(ħ/2mω) is 3.2 Å. The polaron is bound by 588 meV, and its mass is 410. With the band's anisotropy, the coupling is taken to add to the polaron's mass as α = 9.84 would in a round band. By direction and band, the masses run from about 1.9 to 25 or more, so one mass stands for them only roughly. The polaron's binding and mass are unsure, since so strongly coupled a carrier may well trap itself and hop, which a large polaron's model doesn't describe. None of these numbers for the holes counts as a value, since in r²SCAN another valley at Γ, or a flat stretch of the band, lies within 0.05 eV of their edge, and the model leaves that out."]}, "run_times": {"this_property": ["r²SCAN DFPT Γ-point phonons, permittivity and Born charges with their ground state (20 atoms, 48 k-points, further k-points of its own for the field's response): 56 s on 16 vCPUs (AMD EPYC).", "r²SCAN single point with band energies (20 atoms, 48 k-points, bands at 189 k-points): 12 s on 16 vCPUs (AMD EPYC).", "r²SCAN single point with band energies, 3 runs (20 atoms, 48 k-points, bands at 7 k-points): 11 to 14 s each on 4 vCPUs (AMD EPYC), summing to 38 s.", "Together these used 21 vCPU-minutes."]}}